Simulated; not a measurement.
{"formula": "CsYbBr3", "space_group": "Pm-3m", "property": "Seebeck coefficient against doping and temperature", "of": {"carriers": "holes"}, "method": {"name": "Boltzmann equation at a constant relaxation time, on r²SCAN's bands with spin–orbit coupling and without rVV10", "program": "The DFT code and BoltzTraP2 26.3.1", "known_error": "In our tests on 18 doped crystals with gaps under 1 eV in r²SCAN, it missed 76 measured coefficients by 24 μV/K in the median, and nine in ten by under 100."}, "notes": ["The undoped values hang on the gap, and the coefficient above all on the assumption that electrons and holes have the same relaxation time. At 300 K they hold only for a perfect crystal, since a real one's defects can outnumber so few carriers.", "Each mass is that of one parabolic band with as many holes and the same conductivity or Seebeck coefficient. Those are of the holes alone, and count the undoped crystal's own among them.", "While one sign of carrier conducts, the coefficient depends on how the relaxation time changes with energy, and not on its length. The second set of values has scattering in proportion to the density of states, which in doped crystals missed measurements by more, nearly always falling short, and sometimes had the wrong sign.", "Doping only moves the Fermi level in the static crystal's bands, which is crude at 10²¹ per cm³. Phonon drag and polarons are left out, and whether the crystal can be so doped or so heated isn't calculated.", "The remaining notes are on the crystal's structure and ground state.", "r²SCAN binds trivalent Yb too weakly, by about 0.6 eV for each Yb atom beyond its usual error, and divalent YbCl₂ by 0.4, in our tests against measurement.", "r²SCAN puts ytterbium's filled 4f states too high, so the real gap may be much wider than r²SCAN's.", "With spin–orbit coupling a gap in r²SCAN+rVV10 is usually too narrow, so it needn't be nearer the real one than the gap without."], "caution": "Some of these results are doubtful; see the notes after them.", "structure": {"cell": {"a": 5.651}, "sites": [["Cs", "1a", 0, 0, 0], ["Yb", "1b", 0.5, 0.5, 0.5], ["Br", "3c", 0, 0.5, 0.5]], "relaxed_in": "r²SCAN+rVV10", "starting_structure": "a calculated one from the Materials Project"}, "values": {"net_doping_per_cm3": [1e+18, 1e+19, 1e+20, 1e+21], "seebeck_coefficient_microvolt_per_K": {"300 K": [746, 657, 460, 262], "600 K": [-315, -357, 61, 292], "900 K": [-254, -261, -306, 5]}, "seebeck_coefficient_with_scattering_by_density_of_states_microvolt_per_K": {"300 K": [-885, 184, 386, 196], "600 K": [-253, -313, -486, -477], "900 K": [-140, -148, -215, -389]}, "conductivity_over_relaxation_time_1e18_per_ohm_m_s": {"300 K": [0.00082, 0.0077, 0.076, 0.72], "600 K": [0.37, 0.18, 0.055, 0.31], "900 K": [2.4, 2.2, 0.97, 0.32]}, "undoped_seebeck_coefficient_microvolt_per_K": {"300 K": -650, "600 K": -308, "900 K": -254}, "undoped_seebeck_coefficient_with_scattering_by_density_of_states_microvolt_per_K": {"300 K": -618, "600 K": -245, "900 K": -139}, "undoped_conductivity_over_relaxation_time_1e18_per_ohm_m_s": {"300 K": 0.0021, "600 K": 0.4, "900 K": 2.4}, "undoped_carriers_of_each_sign_per_cm3": {"300 K": 2.4e+16, "600 K": 5.1e+18, "900 K": 3.7e+19}, "fermi_level_below_the_valence_band_top_eV": {"300 K": [-0.21, -0.15, -0.09, -0.03], "600 K": [-0.39, -0.35, -0.24, -0.12], "900 K": [-0.47, -0.46, -0.39, -0.22]}, "conductivity_mass_in_electron_masses": {"300 K": [37, 37, 37, 39], "600 K": [87, 87, 87, 90], "900 K": [140, 140, 140, 140]}, "seebeck_mass_in_electron_masses": {"300 K": [17, 17, 17, 16], "600 K": [11, 11, 11, 11], "900 K": [8.2, 8.2, 8.1, null]}, "highest_power_factor_over_relaxation_time_1e10_W_per_m_K2_s": {"300 K": 4.9, "600 K": 2.7, "900 K": 0.00067}, "doping_at_that_power_factor_per_cm3": {"300 K": 1e+21, "600 K": 1e+21, "900 K": 1e+21}, "seebeck_coefficient_at_that_power_factor_microvolt_per_K": {"300 K": 262, "600 K": 292, "900 K": 5}, "gap_of_these_bands_eV": 0.44}, "ground_state": {"method": "r²SCAN+rVV10", "program": "dft", "energy_above_hull_meV_per_atom": 0, "magnetic_order": "none"}, "notes_on_the_results": {"notes": ["The undoped crystal's own electrons and holes change the coefficient by 10 μV/K or more up to 10¹⁸ per cm³ at 300 K, up to 10²⁰ at 600 K and up to 10²¹ at 900 K, and the second set's often at heavier doping and lower temperature too. Those values, of which some even have their sign reversed, hang on the gap, and on giving electrons and holes the same relaxation time. r²SCAN usually makes a gap too narrow. HSE06 gives these bands a gap of 2.36 eV.", "The holes are so heavy that they may hop rather than move in bands, which the calculation assumes.", "The bands have a gap of 0.44 eV, against a gap of 0.98 eV without spin–orbit coupling. r²SCAN puts empty f bands too low and filled ones too high, so these results would be unreliable if the narrow f bands of Yb lay near a band edge, which this calculation doesn't tell.", "Within 0.3 eV of their top, the valence bands have maxima at Γ (one valley), at Γ (one valley, shared by 2 bands, 0.03 eV lower) and at Γ (one valley, 0.06 eV lower).", "The holes are so heavy that their band is probably the f band of Yb, so these values are unreliable.", "The sums count the calculated bands' states within 1.2 eV of the band edges, with BoltzTraP2's limit on the Fermi function's argument (fd._FD_XMAX) set to 60. For the second set, our script finds the mean squared velocity at each energy in bins of 0.005 meV, on up to eight randomly shifted k-meshes.", "BoltzTraP2 interpolated the bands from 38 k-points that symmetry leaves distinct, and misses further points near the edges by about 1 meV. As a check, the sums were repeated with those further points in the interpolation, with other random shifts. That changes the given tables of Seebeck coefficients and conductivities by 1% or less, with a coefficient's size taken as at least 86 μV/K and at most 500. A Seebeck mass is also null where the coefficient is under 10 μV/K in size.", "The highest power factor is sought among the dopings of 10¹⁷ to 10²¹ per cm³ that give the coefficient the carriers' own sign, and leave the Fermi level within 0.5 eV of the gap. At 300, 600 and 900 K it is still rising at one of those limits. At 900 K its coefficient is under 100 μV/K in size, so the carriers' own conduction of heat would leave a poor thermoelectric."]}, "run_times": {"this_property": ["r²SCAN single point, 2 runs (5 atoms): 4 s (54 k-points) and 5 s (256 k-points) on 4 vCPUs (AMD EPYC).", "r²SCAN single point with band energies, 2 runs (5 atoms, 128 k-points): 4 s (bands at 2 k-points) and 9 s (bands at 48 k-points) on 4 vCPUs (AMD EPYC).", "r²SCAN+SOC single point with band energies, 3 runs (5 atoms, 5×5×5 k-mesh): from 11 s (bands at 8 k-points) to 17 s (bands at 31 k-points) on 4 vCPUs (AMD EPYC), summing to 41 s.", "BoltzTraP2, band interpolation and Boltzmann transport, 2 runs (5 atoms, 9 bands): 14 s (38 irreducible k-points) and 14 s (58 irreducible k-points) on 4 vCPUs (AMD EPYC).", "BoltzTraP2, band interpolation and search for valleys (5 atoms, 9 bands, 38 irreducible k-points): 3 s on 4 vCPUs (AMD EPYC).", "Together these used 6.3 vCPU-minutes."]}}